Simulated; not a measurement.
{"formula": "Rb2MnF6", "space_group": "Fm-3m", "property": "quasiparticle band gap", "method": {"name": "G₀W₀ from r²SCAN, without phonons or spin–orbit coupling, but for the values that name the coupling", "program": "VASP 6.6.1", "known_error": "In our tests on 16 magnetic insulators of 3d metals, G₀W₀ from r²SCAN missed the measured gap, mostly an optical one, by 0.35 eV on average and by 1.1 at worst, and was usually too narrow."}, "notes": ["The d orbitals of Mn are filled as in the ground state, but neither r²SCAN nor G₀W₀ has a U.", "Excitations within a partly filled d shell can absorb light far below this gap.", "VASP gives the quasiparticle levels, in the ground state's magnetic order, and our own scripts extrapolate them in k-points and basis and interpolate them between k-points.", "The remaining notes are on the crystal's structure and ground state.", "r²SCAN+U can choose the wrong magnetic order, or give one to a crystal that really has none."], "caution": "Some of these results are doubtful; see the notes after them.", "values": {"band_gap_eV": 7.22, "gap_type": "direct, or nearly so", "valence_top_at": "X", "conduction_bottom_at": "X", "least_direct_gap_eV": 7.22, "numerical_error_eV": 0.07, "band_gap_with_spin_orbit_eV": 7.21, "band_gap_in_r²SCAN_eV": 3.7, "distance_between_the_two_spins'_valence_tops_eV": 1.16, "distance_between_the_two_spins'_conduction_bottoms_eV": 0.11, "quasiparticle_weight_at_valence_top": 0.76, "quasiparticle_weight_at_conduction_bottom": 0.77}, "structure": {"cell": {"a": 8.472}, "sites": [["Rb", "8c", 0.25, 0.25, 0.25], ["Mn", "4a", 0, 0, 0], ["F", "24e", 0.214, 0, 0]], "relaxed_in": "r²SCAN+U (U = 1.7 eV on Mn)", "starting_structure": "a measured one from the Crystallography Open Database"}, "ground_state": {"method": "r²SCAN+U", "program": "our DFT code", "energy_above_hull_meV_per_atom": 0, "band_gap_eV": 4.11, "magnetic_order": "ferromagnetic", "kind_of_order_is_decided_in_this_method": false}, "notes_on_the_results": {"notes": ["Both edges belong to the majority spin.", "Other k-points, in another valley or along a flat band, lie so near an edge in energy that whether the gap is direct is too close to tell.", "The valence top of the majority spin lies 1.16 eV above the other spin's, and the conduction bottom of the majority spin lies 0.11 eV below the other spin's. So either spin may have the conduction bottom, whichever is named here. The two bottoms lie 0.69 eV apart in r²SCAN+U and 0.24 eV apart in r²SCAN.", "By their charge within the atoms' spheres, the states at the top are 55% Mn d and 36% F p, and those at the bottom 63% Mn d and 25% F p. Those at the other spin's bottom are 82% Mn d. In these runs r²SCAN's own gap is 3.70 eV. The electrons' permittivity ε∞, in the RPA on r²SCAN's orbitals, is 2.0 on the finest mesh. The quasiparticles' weights Z are 0.76 at the top and 0.77 at the bottom.", "Convergence: meshes of 4 and 32 k-points, with the screening and the empty bands cut off at 100 eV, put the two edge states 7.48 eV apart. Extrapolating the mesh changes that by 0.00 eV, and extrapolating the basis by −0.25 eV. These steps are numerical, and only their sum is G₀W₀'s gap. The basis's effect was found on a coarse mesh, with cutoffs of up to 360 eV, and carried to these states by a fit on their orbitals. The gap's numerical error is about ±0.07 eV, mostly from the basis. The error of the conduction bottoms' distance is about ±0.14 eV.", "With spin–orbit coupling and the spins along c, the gap is 7.21 eV and the two spins' conduction bottoms lie 0.09 eV apart. The shifts are those of like states in self-consistent r²SCAN+U, at the edges' k-points and others near them in energy. That run has a U of 4 eV, starts from the collinear filling of the d orbitals, and tries no other.", "The remaining notes are on the crystal's structure and ground state.", "The magnetic order is undecided, since the lowest states are too close to rank with confidence.", "The gap depends on the order: in r²SCAN+U and on the same k-points, another state, with opposed spins and no net moment, has a gap that is 0.06 eV wider."]}, "run_times": {"this_property": ["Our DFT code, r²SCAN+U single point with band energies (9 atoms, 432 k-points, bands at 2 k-points, spin-polarised): 9 s on 4 vCPUs (Intel Xeon)."]}}